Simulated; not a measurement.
{"formula": "Ti4CuZnN2", "space_group": "P-6m2", "property": "Bader charges", "method": {"name": "r²SCAN, with Bader's analysis of the density", "program": "our DFT code", "known_error": "In our tests on over 100 crystals, our DFT code's and VASP's mean charges of an element differed by 0.01 e in the median, and by about 0.3 e at most, in perchlorates, where our DFT code's match a calculation with all the electrons."}, "notes": ["A Bader charge is not an oxidation state: in a salt it's usually smaller, and in an alloy it also counts how the atoms share the space.", "Our own script averages the atoms' charges, and gives any maximum of the density on a bond between two like atoms of a non-metal or metalloid to those atoms.", "Electrons between the atoms, as in an electride, count as an atom's unless the density has a maximum there."], "structure": {"cell": {"a": 2.981, "c": 13.209}, "sites": [["Ti", "2g", 0, 0, 0.3325], ["Ti", "2h", "1/3", "2/3", 0.1591], ["Cu", "1a", 0, 0, 0], ["Zn", "1d", "1/3", "2/3", 0.5], ["N", "2i", "2/3", "1/3", 0.2466]], "relaxed_in": "r²SCAN", "starting_structure": "a calculated one from the Open Quantum Materials Database"}, "values": {"mean_charges_e": {"Ti": 1.45, "Cu": -1.05, "Zn": -0.94, "N": -1.9}, "mean_basin_volumes_Å3": {"Ti": 9.9, "Cu": 19.3, "Zn": 20.3, "N": 11.1}}, "ground_state": {"method": "r²SCAN", "program": "our DFT code", "energy_above_hull_meV_per_atom": 79, "magnetic_order": "none"}, "run_times": {"this_property": ["Our DFT code, r²SCAN single point with Bader charges (8 atoms, 1,156 k-points): 30 s on 4 vCPUs (AMD EPYC)."]}}